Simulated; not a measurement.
{"formula": "C4H4IN3", "space_group": "Cmce", "property": "relaxed structure and formation energy", "method": {"name": "r²SCAN+rVV10", "program": "dft", "known_error": "On molecular and organic crystals with hydrogen in our tests, none with a Hubbard U, it put 14 formation energies 0.1 eV per atom below their measured enthalpies, and made volumes 5% too small, on average. Its competing phases and elements may have used any of our builds. Put on one zero, their energies agreed within 0.13 meV per atom in nine of ten, but about one magnetic run in fifty ended in another state."}, "notes": ["The values with spin–orbit coupling rest on a further run, with no atom moved. All the others leave it out.", "The hull is built from a list of measured and predicted phases of these elements, in the same method. Most of those were relaxed by a learned potential and then loosely by DFT, which in a few left the potential's cell as it was.", "The formation energy leaves out zero-point energy, which matters with so much hydrogen, and in our tests those of compounds rich in N–H bonds lay 0.06 to 0.19 eV per atom below their measured enthalpies.", "The cohesive energy is relative to free atoms, and not to free molecules.", "An organic compound can lie far above the hull and still keep, since its bonds change only over high barriers.", "The groups are judged by their atoms' distances, and leave out bonds to metals.", "A label such as C1 counts that element's sites, in the structure's order.", "The formation energy is relative to graphite, H₂ molecules, N₂ molecules and solid I₂.", "Our list of phases has no other structure of this formula, so none was compared.", "In a crystal of molecules, the gap in r²SCAN+rVV10 was typically 35 to 45% narrower than by G₀W₀ in our tests."], "structure": {"cell": {"a": 7.794, "b": 8.217, "c": 17.863}, "sites": [["C", "8f", 0, 0.0714, 0.1463], ["C", "8f", 0, 0.1796, 0.9493], ["C", "16g", 0.1523, -0.0052, 0.8805], ["H", "16g", 0.1129, 0.1606, 0.5201], ["H", "16g", 0.2241, 0.0542, 0.3637], ["N", "8f", 0, 0.1904, 0.4947], ["N", "16g", 0.154, 0.1193, 0.9277], ["I", "8f", 0, 0.2664, 0.2211]], "relaxed_in": "r²SCAN+rVV10", "before_relaxation": {"source": "a measured one from the Crystallography Open Database", "space_group": "Cmce", "cell": {"a": 7.909, "b": 8.362, "c": 18.382}, "sites": [["C", "8f", 0, 0.0588, 0.1466], ["C", "8f", 0, 0.1791, 0.9492], ["C", "16g", 0.1488, 0.0037, 0.88], ["H", "16g", 0.085, 0.169, 0.515], ["H", "16g", 0.2493, 0.0396, 0.3642], ["N", "8f", 0, 0.1962, 0.4956], ["N", "16g", 0.1515, 0.1239, 0.9274], ["I", "8f", 0, 0.2468, 0.2213]]}}, "values": {"formation_energy_eV_per_atom": 0.0, "energy_above_hull_meV_per_atom": 257, "cohesive_energy_eV_per_atom": 4.67, "band_gap_eV": 2.73, "gap_is_direct": false, "least_direct_gap_eV": 2.74, "density_g_per_cm3": 2.57, "volume_Å3_per_atom": 11.92, "magnetic_order": "none", "formation_energy_with_spin_orbit_eV_per_atom": 0.001, "band_gap_with_spin_orbit_eV": 2.68, "least_direct_gap_with_spin_orbit_eV": 2.68, "covalent_groups_of_non_metals_per_formula_unit": {"C4H4IN3": 1}, "dimensions_of_bonding": 0, "is_polar": false, "nearest_neighbours_Å": {"H–N": 1.02, "C–H": 1.09, "C–N": 1.33, "C–C": 1.39, "C–I": 2.09}, "neighbours": {"C1": "2 C at 1.39 Å (117° apart) and 1 I at 2.09 Å", "C2": "3 N (1 at 1.34 and 2 at 1.35 Å)", "C3": "1 H at 1.09 Å, 1 N at 1.33 Å and 1 C at 1.39 Å (N–C–C 122°)", "H1": "1 N at 1.02 Å, facing 1 N at 2.07 Å (N–H···N 176°)", "H2": "1 C at 1.09 Å", "N1": "2 H at 1.02 Å (119° apart) and 1 C at 1.34 Å", "N2": "2 C at 1.33 and 1.35 Å (117° apart)", "I": "1 C at 2.09 Å"}, "lowest_mixture_of_other_formulas": [{"formula": "NH4I", "space_group": "P4/nmm", "share_of_atoms": 0.5, "formation_energy_eV_per_atom": -0.499, "structure_is_from": "the Materials Project"}, {"formula": "C", "share_of_atoms": 0.333}, {"formula": "N2", "space_group": "P4_2/mnm", "share_of_atoms": 0.167, "formation_energy_eV_per_atom": -0.047, "structure_is_from": "the Materials Project"}], "energy_above_that_mixture_meV_per_atom": 257}, "measured": ["The calculation began from the structure of COD 2226119 (doi:10.1107/S1600536810019124).", "Measured: volume 12.66 Å³/atom (295 K, diffraction)."], "notes_on_the_results": {"notes": ["DFT reaches this structure both by itself and after a learned potential has taken the relaxation's first steps. No distortion of lower symmetry was looked for, except any that an order of spins or orbitals brings, so the crystal may be unstable against one.", "Its volume ends 6% smaller than in the measured structure from which it began. The calculation leaves out thermal and zero-point expansion.", "The strongest bonds, judged by their lengths, form separate C₄H₄N₃I groups, and the shortest contact between those is H–N at 2.07 Å. Between atoms other than H it is N–N at 3.09 Å.", "The relaxed crystal is itself among the listed phases, and the Materials Project or the COD lists a sample in its space group.", "No moments survive from a start with parallel spins.", "The band gap is indirect, from a point near k = (0.48, 0, 0) to the zone-boundary point k = (0, 1, 0). The least direct gap lies at the zone-boundary point k = (0, 1, 0). Here k is in the reciprocal axes of the conventional cell."]}, "run_times": {"relaxation_and_ground_state": ["The learned potential PET-MAD, first guess at the structure, which DFT may not use (48 atoms): 21 s on 4 vCPUs (Intel Xeon).", "r²SCAN+rVV10 single point, 2 runs (48 atoms, 16 k-points, spin-polarised): 7 to 9 s each on 16 vCPUs (AMD EPYC).", "r²SCAN+rVV10 single point (48 atoms, 16 k-points): 22 s on 4 vCPUs (Intel Xeon).", "r²SCAN+rVV10 relaxation, 3 runs (48 atoms): from 11 s (100 k-points, 2 steps) to 22 s (16 k-points, 13 steps) on 16 vCPUs (AMD EPYC), summing to 49 s.", "r²SCAN+rVV10 single point with band energies, 2 runs (48 atoms, 16 k-points): 8 s (bands at 34 k-points) and 8 s (bands at 17 k-points) on 16 vCPUs (AMD EPYC).", "r²SCAN+rVV10+SOC single point with band energies (48 atoms, 16 k-points, bands at 12 k-points): 18 s on 16 vCPUs (AMD EPYC).", "Together these used 29 vCPU-minutes."]}}